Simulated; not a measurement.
{"formula": "MoFeAs", "space_group": "Pnma", "property": "magnetic moments under pressure", "method": {"name": "r²SCAN, from cells of slightly less and more volume with the shape and atoms relaxed, at 0 K", "program": "dft", "known_error": "In our tests of r²SCAN on three strongly magnetic metals, the net moment's fall with pressure was within 12% of the measured one in two of them, but three times too small in YFe₂, and in 29 crystals whose d ln m/d ln V was 1 or more, another meta-GGA found no magnetic order in half, and typically differed by a factor of two in the rest."}, "notes": ["The remaining notes are on the crystal's structure and ground state.", "r²SCAN puts the magnetic metals Cr, Fe and Co too low in energy beside many of their compounds, so one that has been made can seem unstable, most of all where that element is among its competing phases.", "r²SCAN can give a metal moments that are too large, or that the real one lacks, and can choose the wrong order."], "structure": {"cell": {"a": 6.019, "b": 3.913, "c": 6.92}, "sites": [["Mo", "4c", 0.0158, 0.25, 0.1864], ["Fe", "4c", 0.1399, 0.25, 0.5617], ["As", "4c", 0.2606, 0.25, 0.8847]], "relaxed_in": "r²SCAN", "starting_structure": "a calculated one from the Alexandria database"}, "values": {"log_moment_slope_with_log_volume": 3.23, "hydrostatic_bulk_modulus_GPa": 174}, "ground_state": {"method": "r²SCAN", "program": "dft", "energy_above_hull_meV_per_atom": 197, "magnetic_order": "antiferromagnetic"}, "notes_on_the_results": {"notes": ["With 2% less and more volume (steps of 0.02 in ln V), and the shape and atoms relaxed, in the same magnetic order, the pressure changes by +3.66 and −3.30 GPa, which is a bulk modulus of 174 GPa. Each 1% of volume changes a by 0.25%, b by 0.46% and c by 0.30%.", "The integral of the spin density's size, which is 0.87 μB per atom, changes by −6.66% when squeezed and by +6.24% when stretched, so d ln m/d ln V is 3.23."]}, "run_times": {"this_property": ["r²SCAN relaxation in a fixed cell, 8 runs (12 atoms, 540 k-points, spin-polarised): from 36 s (2 steps) to 5.6 min (3 steps) on 16 vCPUs, summing to 11 min."]}}